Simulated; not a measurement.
{"formula": "La2InGe", "space_group": "P2_1/m", "property": "magnetic ground state among collinear orders", "method": {"name": "r²SCAN", "program": "dft", "known_error": "On metals with no moment on V to Ni or in an f shell in our tests, it told rightly whether a magnet has a net moment or is an antiferromagnet in 4 of 7, gave moments to 7 of 18 that have no magnetic order, and made weak magnets' moments several times too large. Its competing phases and elements may have used any of our builds. Put on one zero, their energies agreed within 0.13 meV per atom in nine of ten, but about one magnetic run in fifty ended in another state."}, "notes": ["The moments are spins alone, and a site's is that within a sphere whose radius is about 0.4 of its atom's shortest bond.", "A label such as La1 counts that element's sites, in the structure's order.", "The polarisation is averaged over about 0.1 eV.", "r²SCAN can give a metal moments that are too large, or that the real one lacks, and can choose the wrong order."], "caution": "Some of these results are doubtful; see the notes after them.", "structure": {"cell": {"a": 6.358, "b": 4.33, "c": 9.177, "beta": 107.96}, "sites": [["La", "2e", 0.1967, 0.25, 0.4207], ["La", "2e", 0.7236, 0.25, 0.9373], ["In", "2e", 0.6353, 0.25, 0.2868], ["Ge", "2e", 0.1365, 0.25, 0.7901]], "relaxed_in": "r²SCAN", "starting_structure": "a calculated one from the Alexandria database"}, "values": {"magnetic_order": "ferromagnetic", "kind_of_order_is_decided_in_this_method": false, "net_moment_μB_per_formula_unit": 1.01, "magnetisation_T": 0.098, "site_moments_μB": {"La1": 0.16, "La2": 0.18}, "spin_polarisation_at_fermi_level_percent": 37, "list_of_orders": [{"order": "parallel spins", "energy_meV_per_magnetic_atom": 0}, {"order": "another order (0.2 μB on only half of the La)", "energy_meV_per_magnetic_atom": 2.7}, {"order": "spins opposed in all of the La1–La1 pairs at 3.91 Å (0.2 μB on only half of the La)", "energy_meV_per_magnetic_atom": 5.0}, {"order": "parallel spins (0.2 μB on only 1/4 of the La)", "energy_meV_per_magnetic_atom": 6.1}]}, "ground_state": {"method": "r²SCAN", "program": "dft", "energy_above_hull_meV_per_atom": 42}, "notes_on_the_results": {"notes": ["By their coarse meshes of k-points, the list's energies can be several meV off.", "The magnetic order is undecided, since the lowest states are too close to rank with confidence. One of them has opposed spins and no net moment, and the values are for another.", "This is the lowest state found from 25 collinear starts. The list's distances and energies, per La, are from rougher runs with fewer k-points, on the structure relaxed from parallel spins. With the full k-points, and relaxed only where that promised a gain, the best other state lies 1.7 meV per La higher. The list leaves out the state without moments, which lies at +36."]}}